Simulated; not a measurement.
{"formula": "CsRbTl2F4", "space_group": "P2/m", "property": "relaxed structure and formation energy", "method": {"name": "r²SCAN", "program": "our DFT code", "known_error": "On oxides and halides in our tests, it missed measured formation enthalpies by 0.07 eV per atom and volumes by 1% on average. Its competing phases and elements may have used any of our builds. Put on one zero, their energies agreed within 0.13 meV per atom in nine of ten, but about one magnetic run in fifty ended in another state."}, "notes": ["A learned potential took the relaxation's first steps, and DFT finished it. No distortion of lower symmetry was looked for, except any that an order of spins or orbitals brings, so the crystal may be unstable against one.", "The values with spin–orbit coupling rest on a further run, with no atom moved. All the others leave it out. In our tests on six compounds, our DFT code and VASP differed by 0.01 eV per atom on average in the coupling's effect on the formation energy.", "The hull is built from a list of measured and predicted phases of these elements, in the same method. Most of those were relaxed by a learned potential and then loosely by DFT, which in a few left the potential's cell as it was.", "Without spin–orbit coupling, which lowers free atoms of Tl, Pb, Bi and Po, the cohesive energy is too high.", "A label such as Tl1 counts that element's sites, in the structure's order.", "The formation energy is relative to bcc Cs, bcc Rb, hcp Tl and F₂ molecules.", "Our list of phases has no other structure of this formula, so none was compared.", "Without spin–orbit coupling, the gap in r²SCAN of a halide of Tl or Pb is typically about 10% too narrow.", "With spin–orbit coupling a gap in r²SCAN is usually too narrow, so it needn't be nearer the real one than the gap without."], "structure": {"cell": {"a": 6.965, "b": 4.02, "c": 7.004, "beta": 109.34}, "sites": [["Cs", "1a", 0, 0, 0], ["Rb", "1e", 0.5, 0.5, 0], ["Tl", "1f", 0, 0.5, 0.5], ["Tl", "1g", 0.5, 0, 0.5], ["F", "2m", 0.2555, 0, 0.7436], ["F", "2n", 0.2623, 0.5, 0.2631]], "relaxed_in": "r²SCAN", "before_relaxation": {"source": "a calculated one from the Alexandria database", "space_group": "P2/m", "cell": {"a": 7.101, "b": 4.098, "c": 7.117, "beta": 109.41}, "sites": [["Cs", "1a", 0, 0, 0], ["Rb", "1e", 0.5, 0.5, 0], ["Tl", "1f", 0, 0.5, 0.5], ["Tl", "1g", 0.5, 0, 0.5], ["F", "2m", 0.2553, 0, 0.7449], ["F", "2n", 0.2615, 0.5, 0.2614]]}}, "values": {"formation_energy_eV_per_atom": -2.332, "energy_above_hull_meV_per_atom": 42, "cohesive_energy_eV_per_atom": 3.47, "band_gap_eV": 3.72, "gap_is_direct": false, "least_direct_gap_eV": 3.78, "density_g_per_cm3": 6.31, "volume_Å3_per_atom": 23.13, "magnetic_order": "none", "formation_energy_with_spin_orbit_eV_per_atom": -2.286, "band_gap_with_spin_orbit_eV": 3.55, "least_direct_gap_with_spin_orbit_eV": 3.55, "dimensions_of_bonding": 3, "is_polar": false, "nearest_neighbours_Å": {"Tl–F": 2.78, "Rb–F": 2.85, "Cs–F": 2.92}, "neighbours": {"Cs": "6 F at 2.92 Å [CsF₆ octahedron, angles 87 to 93°]", "Rb": "6 F (4 at 2.85 and 2 at 2.86 Å) [RbF₆ octahedron, angles 87 to 93°]", "Tl1": "6 F at 2.85 Å [TlF₆ octahedron]", "Tl2": "6 F at 2.78 Å [TlF₆ octahedron]", "F1": "3 Tl (1 at 2.78 and 2 at 2.85 Å), 2 Rb at 2.85 Å and 1 Cs at 2.92 Å", "F2": "3 Tl (2 at 2.78 and 1 at 2.85 Å), 1 Rb at 2.86 Å and 2 Cs at 2.92 Å"}, "lowest_mixture_of_other_formulas": [{"formula": "TlF", "space_group": "Pbcm", "share_of_atoms": 0.417, "formation_energy_eV_per_atom": -1.882, "structure_is_from": "the Materials Project"}, {"formula": "Cs3TlF4", "space_group": "R3m", "share_of_atoms": 0.333, "formation_energy_eV_per_atom": -2.619, "structure_is_by_analogy": true}, {"formula": "RbF", "space_group": "Fm-3m", "share_of_atoms": 0.25, "formation_energy_eV_per_atom": -2.87, "structure_is_from": "the Materials Project"}], "energy_above_that_mixture_meV_per_atom": 42}, "notes_on_the_results": {"notes": ["Through its 6 F, each Tl shares edges with 6 Tl. That count leaves out Cs and Rb.", "No moments survive from a start with parallel spins.", "The band gap is indirect, from the zone-boundary point k = (0.5, 0.5, 0) to the zone-boundary point k = (0, 0, 0.5). The least direct gap lies at the zone-boundary point k = (0.5, 0.5, 0). Here k is in the reciprocal axes of the conventional cell."]}, "run_times": {"relaxation_and_ground_state": ["The learned potential PET-MAD, first guess at the structure, which DFT may not use (8 atoms): 13 s on 4 vCPUs (AMD EPYC).", "Our DFT code, r²SCAN single point, 3 runs (8 atoms): from 8 s (32 k-points) to 20 s (224 k-points) on 4 vCPUs (Intel Xeon), summing to 44 s.", "Our DFT code, r²SCAN relaxation (8 atoms, 54 k-points, 4 steps): 12 s on 4 vCPUs (Intel Xeon).", "Our DFT code, r²SCAN single point with band energies, 2 runs (8 atoms, 54 k-points): 14 s (bands at 49 k-points) and 22 s (bands at 115 k-points) on 4 vCPUs (Intel Xeon).", "Our DFT code, r²SCAN+SOC single point with band energies (8 atoms, 32 k-points, bands at 11 k-points): 18 s on 4 vCPUs (Intel Xeon).", "Our DFT code, r²SCAN+SOC single point with band energies (8 atoms, 32 k-points, with a search for the band edges over many further k-points): 14 s on 16 vCPUs (Intel Xeon).", "Together these used 12 vCPU-minutes."]}}